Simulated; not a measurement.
{"formula": "Cs2RbKF4", "space_group": "P2/m", "property": "refractive index and optical absorption", "method": {"name": "r²SCAN by independent particles, moved to HSE06's gap, without excitons, local fields, phonons or spin–orbit coupling", "program": "dft", "known_error": "In our tests on 54 crystals with direct gaps over 1.2 eV, it missed the refractive index measured below the gap by 3% on average, while Abbe numbers were about a quarter too high, and absorption near the edge was often only half the measured."}, "notes": ["The onsets rest on HSE06's gap, which is too narrow in such halides, and leave out excitons, which lower a real edge and so take back part of that error. In our tests on five, that gap lay from 1.5 eV under the measured edge of absorption to 0.3 above it.", "The remaining notes are on the crystal's structure and ground state.", "The gap of a halide in r²SCAN is typically 25 to 35% too narrow, by our tests."], "structure": {"cell": {"a": 7.029, "b": 4.058, "c": 7.059, "beta": 109.35}, "sites": [["Cs", "1a", 0, 0, 0], ["Cs", "1e", 0.5, 0.5, 0], ["Rb", "1f", 0, 0.5, 0.5], ["K", "1g", 0.5, 0, 0.5], ["F", "2m", 0.2495, 0, 0.7275], ["F", "2n", 0.2645, 0.5, 0.2752]], "relaxed_in": "r²SCAN", "starting_structure": "a calculated one from the Alexandria database"}, "values": {"refractive_index_at_long_wavelengths": 1.48, "electronic_permittivity": 2.19, "refractive_index_at_589_nm": 1.49, "birefringence_at_long_wavelengths": 0.004, "birefringence_at_589_nm": 0.004, "abbe_number": 81, "onset_of_direct_absorption_at_1_per_μm_eV": 7.75, "onset_above_band_gap_eV": 0.27, "onset_of_direct_absorption_at_10_per_μm_eV": 8.47, "direct_absorption_at_589_nm_per_μm": 0, "efficiency_of_an_ideal_solar_cell_0.5_μm_thick_by_direct_absorption_percent": 0.0}, "ground_state": {"method": "r²SCAN", "program": "dft", "energy_above_hull_meV_per_atom": 17, "magnetic_order": "none"}, "notes_on_the_results": {"notes": ["Every transition is moved up by 1.18 eV, which makes the least direct gap 7.53 eV, as in HSE06. The band gap in HSE06 is 7.48 eV, and without phonons nothing is absorbed between the two.", "The transition across r²SCAN's least direct gap, at Γ, is weak: its Kane energy 2|p|²/m is 0.17 eV, as a mean over polarisations. The first transition at that point whose mean Kane energy is 1 eV or more lies 0.22 eV higher.", "The polarisations' onsets lie close together: their spread, from where one reaches 1 per μm to where all do, is 0.05 eV.", "Up to 15 eV, the mean ε₂, smoothed by 0.1 eV, has peaks of 1.8 at 10.6 eV, 1.5 at 12.2 eV and 2.7 at 13.7 eV."]}, "run_times": {"this_property": ["HSE06 single point with band energies (8 atoms, 45 k-points, bands at 7 k-points): 11 s on 16 vCPUs (Intel Xeon).", "r²SCAN single point with independent-particle optics (8 atoms, 96 k-points, 24-point k-mesh for the optics, 71 bands, k·p interpolation between the k-points): 41 s on 4 vCPUs (Intel Xeon).", "r²SCAN single point with independent-particle optics (8 atoms, 96 k-points, 1 k-point for the optics, 23 empty bands): 17 s on 4 vCPUs (Intel Xeon).", "Together these used 6.8 vCPU-minutes."]}}